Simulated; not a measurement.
{"formula": "YTa3N6", "space_group": "P2_1/m", "property": "band gap", "method": {"name": "HSE06, without phonons or spin–orbit coupling, but for the values that name the coupling", "program": "dft", "known_error": "In our tests on 150 semiconductors to which it gave 1 to 4 eV, HSE06 missed the measured gap by 0.3 eV on average, and was up to about 1 eV too narrow in ionic ones."}, "notes": ["The change that spin–orbit coupling makes to the gap is from HSE06 made self-consistent with it."], "values": {"band_gap_eV": 1.3, "gap_type": "direct", "valence_top_at": "Γ", "conduction_bottom_at": "Γ", "least_direct_gap_eV": 1.3, "band_gap_with_spin_orbit_eV": 1.29, "least_direct_gap_with_spin_orbit_eV": 1.29}, "structure": {"cell": {"a": 8.531, "b": 3.151, "c": 8.862, "beta": 107.64}, "sites": [["Y", "2e", 0.0761, 0.25, 0.1959], ["Ta", "2e", 0.1641, 0.25, 0.5853], ["Ta", "2e", 0.4849, 0.25, 0.3273], ["Ta", "2e", 0.6807, 0.25, 0.0098], ["N", "2e", 0.1389, 0.25, 0.9496], ["N", "2e", 0.3866, 0.25, 0.5332], ["N", "2e", 0.4719, 0.25, 0.0956], ["N", "2e", 0.6928, 0.25, 0.767], ["N", "2e", 0.7542, 0.25, 0.2732], ["N", "2e", 0.9259, 0.25, 0.5918]], "relaxed_in": "r²SCAN", "starting_structure": "a calculated one from the Alexandria database"}, "ground_state": {"method": "r²SCAN", "program": "dft", "energy_above_hull_meV_per_atom": 58, "band_gap_eV": 0.84, "band_gap_with_spin_orbit_eV": 0.82, "magnetic_order": "none"}, "run_times": {"this_property": ["HSE06 single point with band energies (20 atoms, 70 k-points, bands at 4 k-points): 47 s on 16 vCPUs (Intel Xeon).", "HSE06 single point (20 atoms, 70 k-points): 2.1 min on 16 vCPUs (AMD EPYC).", "HSE06 single point (20 atoms, 18 k-points): 14 s on 16 vCPUs (AMD EPYC).", "HSE06+SOC single point (20 atoms, 18 k-points): 70 s on 16 vCPUs (AMD EPYC).", "Together these used 69 vCPU-minutes."]}}